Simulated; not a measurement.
{"formula": "C24H30S2Se4", "space_group": "P-1", "property": "electric field gradients and quadrupole couplings", "method": {"name": "r²SCAN+rVV10", "program": "dft", "known_error": "In our tests on 74 crystals, 83 quadrupole couplings of various elements lay typically 10% from the measured ones, and within 25% four times in five, though small ones can be far off."}, "notes": ["The gradients are for atoms at rest. Vzz is the tensor's principal value of largest size. A coupling is the size of eQVzz/h, for the isotope's tabulated quadrupole moment Q (Stone, IAEA, INDC(NDS)-0833, 2021). A site's number counts its element's sites in the structure's order.", "Our tests had no ²H. Where water or a CH₃, NH₃ or NH₄ group turns, a measured coupling is an average, and can be far smaller."], "caution": "Some of these results are doubtful; see the notes after them.", "structure": {"cell": {"a": 8.002, "b": 8.756, "c": 9.428, "alpha": 71.18, "beta": 71.12, "gamma": 86.2}, "sites": [["C", "2i", 0.0073, 0.4082, 0.2062], ["C", "2i", 0.0543, 0.2901, 0.4706], ["C", "2i", 0.0509, 0.4991, 0.05], ["C", "2i", 0.0963, 0.3969, 0.3181], ["C", "2i", 0.138, 0.2054, 0.7238], ["C", "2i", 0.163, 0.3081, 0.5565], ["C", "2i", 0.2256, 0.1274, 0.9694], ["C", "2i", 0.2696, 0.2367, 0.7983], ["C", "2i", 0.2899, 0.4296, 0.4673], ["C", "2i", 0.2971, 0.0431, 0.226], ["C", "2i", 0.3479, 0.1533, 0.0548], ["C", "2i", 0.4156, 0.0714, 0.3138], ["H", "2i", 0.0037, 0.2206, 0.7967], ["H", "2i", 0.0525, 0.801, 0.4798], ["H", "2i", 0.0891, 0.1465, 0.0346], ["H", "2i", 0.1403, 0.078, 0.7293], ["H", "2i", 0.1595, 0.0632, 0.2869], ["H", "2i", 0.2272, 0.0006, 0.973], ["H", "2i", 0.2681, 0.3634, 0.7941], ["H", "2i", 0.3008, 0.9166, 0.2286], ["H", "2i", 0.3457, 0.2797, 0.0521], ["H", "2i", 0.3749, 0.9953, 0.4375], ["H", "2i", 0.3871, 0.4738, 0.5027], ["H", "2i", 0.4044, 0.2169, 0.73], ["H", "2i", 0.4115, 0.1968, 0.3129], ["H", "2i", 0.4849, 0.1336, -0.0084], ["H", "2i", 0.4474, 0.9547, 0.7411], ["Se", "2i", 0.2077, 0.7216, 0.7055], ["Se", "2i", 0.2599, 0.638, 0.9502], ["S", "2i", 0.2764, 0.5217, 0.2815]], "relaxed_in": "r²SCAN+rVV10", "starting_structure": "a measured one from the Crystallography Open Database"}, "values": {"sites": {"C1": {"Vzz_1e21_V_per_m2": 1.93, "asymmetry": 0.68}, "C2": {"Vzz_1e21_V_per_m2": 1.47, "asymmetry": 0.34}, "C3": {"Vzz_1e21_V_per_m2": -1.75, "asymmetry": 0.99}, "C4": {"Vzz_1e21_V_per_m2": -1.91, "asymmetry": 0.7}, "C5": {"Vzz_1e21_V_per_m2": 0.7, "asymmetry": 0.48}, "C6": {"Vzz_1e21_V_per_m2": 2.41, "asymmetry": 0.05}, "C7": {"Vzz_1e21_V_per_m2": -0.39, "asymmetry": 0.55}, "C8": {"Vzz_1e21_V_per_m2": -0.47, "asymmetry": 0.77}, "C9": {"Vzz_1e21_V_per_m2": -1.98, "asymmetry": 0.78}, "C10": {"Vzz_1e21_V_per_m2": -0.41, "asymmetry": 0.66}, "C11": {"Vzz_1e21_V_per_m2": -0.39, "asymmetry": 0.19}, "C12": {"Vzz_1e21_V_per_m2": 0.38, "asymmetry": 0.37}, "H1": {"Vzz_1e21_V_per_m2": 2.67, "asymmetry": 0.04, "isotope": "2H", "quadrupole_coupling_size_MHz": 0.184, "highest_NQR_line_MHz": 0.14}, "H2": {"Vzz_1e21_V_per_m2": 2.9, "asymmetry": 0.1, "isotope": "2H", "quadrupole_coupling_size_MHz": 0.2, "highest_NQR_line_MHz": 0.155}, "H3": {"Vzz_1e21_V_per_m2": 2.68, "asymmetry": 0.03, "isotope": "2H", "quadrupole_coupling_size_MHz": 0.185, "highest_NQR_line_MHz": 0.14}, "H4": {"Vzz_1e21_V_per_m2": 2.65, "asymmetry": 0.04, "isotope": "2H", "quadrupole_coupling_size_MHz": 0.183, "highest_NQR_line_MHz": 0.139}, "H5": {"Vzz_1e21_V_per_m2": 2.71, "asymmetry": 0.02, "isotope": "2H", "quadrupole_coupling_size_MHz": 0.187, "highest_NQR_line_MHz": 0.141}, "H6": {"Vzz_1e21_V_per_m2": 2.67, "asymmetry": 0.03, "isotope": "2H", "quadrupole_coupling_size_MHz": 0.184, "highest_NQR_line_MHz": 0.14}, "H7": {"Vzz_1e21_V_per_m2": 2.71, "asymmetry": 0.02, "isotope": "2H", "quadrupole_coupling_size_MHz": 0.187, "highest_NQR_line_MHz": 0.141}, "H8": {"Vzz_1e21_V_per_m2": 2.69, "asymmetry": 0.02, "isotope": "2H", "quadrupole_coupling_size_MHz": 0.186, "highest_NQR_line_MHz": 0.14}, "H9": {"Vzz_1e21_V_per_m2": 2.69, "asymmetry": 0.02, "isotope": "2H", "quadrupole_coupling_size_MHz": 0.186, "highest_NQR_line_MHz": 0.14}, "H10": {"Vzz_1e21_V_per_m2": 2.83, "asymmetry": 0.03, "isotope": "2H", "quadrupole_coupling_size_MHz": 0.196, "highest_NQR_line_MHz": 0.148}, "H11": {"Vzz_1e21_V_per_m2": 3.1, "asymmetry": 0.1, "isotope": "2H", "quadrupole_coupling_size_MHz": 0.215, "highest_NQR_line_MHz": 0.166}, "H12": {"Vzz_1e21_V_per_m2": 2.7, "asymmetry": 0.01, "isotope": "2H", "quadrupole_coupling_size_MHz": 0.187, "highest_NQR_line_MHz": 0.141}, "H13": {"Vzz_1e21_V_per_m2": 2.76, "asymmetry": 0.02, "isotope": "2H", "quadrupole_coupling_size_MHz": 0.191, "highest_NQR_line_MHz": 0.144}, "H14": {"Vzz_1e21_V_per_m2": 2.71, "asymmetry": 0.02, "isotope": "2H", "quadrupole_coupling_size_MHz": 0.187, "highest_NQR_line_MHz": 0.141}, "H15": {"Vzz_1e21_V_per_m2": 2.78, "asymmetry": 0.02, "isotope": "2H", "quadrupole_coupling_size_MHz": 0.192, "highest_NQR_line_MHz": 0.145}, "Se1": {"Vzz_1e21_V_per_m2": -61.8, "asymmetry": 0.55}, "Se2": {"Vzz_1e21_V_per_m2": -61.4, "asymmetry": 0.53}, "S": {"Vzz_1e21_V_per_m2": 16.8, "asymmetry": 0.65, "Vzz_axis": "at 48° to its shortest bond (to C)", "isotope": "33S", "quadrupole_coupling_size_MHz": 28.1, "highest_NQR_line_MHz": 15.0}}}, "ground_state": {"method": "r²SCAN+rVV10", "program": "dft", "energy_above_hull_meV_per_atom": 127, "magnetic_order": "none"}, "notes_on_the_results": {"notes": ["By Löwdin's projections, S's p orbital along the axis of Vzz holds 0.98 electrons, and the two across it 1.50 each on average. These counts move charge from anions to cations, so they compare only between sites with like neighbours, and to about 0.03 electron. In our tests such counts followed large changes of a gradient, but not always those of about 10%.", "Where the asymmetry is near 1, Vzz's sign and axis say little.", "The remaining notes are on the crystal's structure and ground state.", "In our tests on crystals of molecules, so narrow a gap in r²SCAN+rVV10 was typically 25 to 40% narrower than HSE06's, which may itself be too narrow."]}, "run_times": {"this_property": ["r²SCAN+rVV10 single point with electric field gradients (60 atoms, 72 k-points): 33 s on 16 vCPUs (Intel Xeon).", "r²SCAN+rVV10 single point (60 atoms, 72 k-points): 34 s on 16 vCPUs (AMD EPYC).", "Together these used 18 vCPU-minutes."]}}